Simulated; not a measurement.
{"formula": "Hf2ZrPt4Sb4", "space_group": "I-42m", "property": "point defect", "of": {"defect": "N on Sb's site", "site": ["Sb", "4e", 0, 0, 0.2662]}, "method": {"name": "r²SCAN supercell at one k-point, searched from several starting structures in PBEsol, corrected for its size, and set against HSE06's band edges", "program": "VASP 6.6.1, with our DFT code for the band edges and the permittivity, and pydefect 0.10.1 for the correction"}, "notes": ["This method has missed carriers that trap themselves on low-spin Co in its oxides, so it may miss one on Pt here, and a level near a band edge may in truth be deeper.", "N₂ is taken as no richer than at 1000 K and 1 bar, and all else is at 0 K.", "The remaining notes are on the crystal's structure and ground state.", "The gap in r²SCAN is typically 20 to 30% too narrow, by our tests.", "With spin–orbit coupling a gap in r²SCAN is usually too narrow, so it needn't be nearer the real one than the gap without."], "caution": "Some of these results are doubtful; see the notes after them.", "values": {"host_band_gap_eV": 1.47, "stable_charges": [0, -1, -2], "further_charges_may_be_stable": true, "transition_levels": [{"charges": "0/-1", "above_valence_band_eV": null, "below_conduction_band_eV": null}, {"charges": "-1/-2", "above_valence_band_eV": 0.46, "below_conduction_band_eV": 1.01}], "formation_energy_with_fermi_level_at_valence_band_top_eV": {"+2": 6.9, "0": null, "-1": 6.53, "-2": 6.98, "-4": 10.13}, "formation_energy_with_fermi_level_in_mid_gap_eV": 5.52, "growth_for_these_energies": {"favours_the_defect": "most", "chemical_potentials_from_elements_at_0_K_eV": {"N": -1.98, "Sb": -0.34}, "in_equilibrium_with": ["solid Hf₃Pt₄Sb₄ from OQMD", "solid HfN from OQMD", "solid HfPt₃ from the Materials Project", "solid PtSb₂ from the Materials Project"]}, "unpaired_electrons": {"0": 0, "-1": 1, "-2": 0}}, "structure": {"cell": {"a": 6.371, "c": 12.482}, "sites": [["Hf", "4d", 0, 0.5, 0.25], ["Zr", "2a", 0, 0, 0], ["Pt", "8i", 0.2358, 0.2358, 0.1321], ["Sb", "4c", 0, 0.5, 0], ["Sb", "4e", 0, 0, 0.2662]], "relaxed_in": "r²SCAN", "starting_structure": "a calculated one from the Open Quantum Materials Database"}, "ground_state": {"method": "r²SCAN", "program": "our DFT code", "energy_above_hull_meV_per_atom": 0, "magnetic_order": "none"}, "notes_on_the_results": {"notes": ["Charges from +2 to −4 were calculated, in a supercell of 55 atoms whose images lie 11.8 Å apart. There, at one mean-value k-point, away from Γ, VASP relaxed 31 defect structures with PBEsol, and then, with r²SCAN, the best at each charge that the defect held. A relaxation stops, often at its first step in the second functional, once it is predicted to gain under 4 meV more in the first or 8 meV in the second, and that gain is counted. One that runs out of steps may have up to 50 meV left. The size correction (after Kumagai and Oba) uses a static permittivity of 17.8 to 18.4 by axis. Of two sites it is on the one that is lowest at a charge of 0, by 0.33 eV in PBEsol. Its other charges were started only there, and on another site its levels may differ.", "Aligned by the mean electrostatic potential, HSE06's valence-band top lies 0.17 eV below r²SCAN's, and its conduction-band bottom 0.03 eV above r²SCAN's, whose gap is 1.27 eV with the supercell's settings. These values leave out spin–orbit coupling, which narrows the ground state's gap by 0.15 eV. Unless it is said below, a deep level stays put while those edges move, so its depth changes by that edge's shift.", "At a charge of 0 and −1 the hole has a wide orbital made of the band's own states, so that hole's energy is counted from the valence-band top, and moves with it from r²SCAN to HSE06.", "At a charge of 0, it has 2 Hf at 2.07 Å and 1 Pt at 2.17 Å, where Sb had 4 Pt at 2.70 Å and 4 Hf at 3.19 Å (of which 2 Hf are now 4.40 Å away and 3 Pt are now 3.10 to 4.30 Å away), and lies 1.5 Å off the site. At a charge of −1, with one unpaired electron and 42% of the atoms' spin on one N, one Zr, one Hf and one Pt, it has 2 Hf at 2.05 Å and 1 Pt at 2.16 Å, where Sb had 4 Pt at 2.70 Å and 4 Hf at 3.19 Å (of which 2 Hf are now 4.47 Å away and 3 Pt are now 3.13 to 4.20 Å away), and lies 1.6 Å off the site. At a charge of −2, it has 2 Hf at 2.04 Å and 1 Pt at 2.18 Å, where Sb had 4 Pt at 2.70 Å and 4 Hf at 3.19 Å (of which 2 Hf are now 4.46 Å away and 3 Pt are now 3.11 to 4.17 Å away), and lies 1.6 Å off the site.", "At a charge of +2 it or the atoms near it can rearrange, but the best such structure that was found misses being stable by 0.67 eV where it comes nearest: it has 1 Zr at 1.98 Å and 2 Pt at 2.06 Å, where Sb had 4 Pt at 2.70 Å and 4 Hf at 3.19 Å (of which 4 Hf are now 3.42 to 3.45 Å away and 2 Pt are now 3.64 Å away), and lies 1.4 Å off the site.", "The following capture's numbers are only for information, and aren't settled, since a carrier has a wide orbital, which so small a cell confines. At a charge of −1 the defect can capture an electron from the conduction-band bottom, which frees 1.01 eV. The atoms then move, by 1.6 amu^½ Å in mass-weighted distance, and give 0.08 eV to phonons, so the emission peaks at 0.93 eV. They relax too little within the cell for the phonons' energy to be told from noise, but by a classical estimate the band is 0.15 eV wide at half its height at 300 K. As it came, that energy is 23 meV, for a Huang–Rhys factor of 3.5, which is only for information. The two states' parabolas cross 2.7 eV up, which is the classical barrier to capture without light. Any error in HSE06's gap passes into these energies.", "These further numbers aren't settled. A state at a charge of −3 isn't counted, since a carrier is too loosely held for this method to be trusted on its energy. If it is counted, then by r²SCAN's own states, at +2, +1, 0, −1, −2, −3 and −4, (−2/−3) lies 0.01 eV below the conduction-band bottom. A carrier in a wide orbital is counted from its band edge there, and moves with it from r²SCAN to HSE06. The energy of so spread an electron depends on the cell. At its one k-point, the perfect crystal's lowest empty level lies 0.14 eV above the conduction-band bottom.", "These numbers aren't settled, and are only for information. With the Fermi level at the valence-band top, the formation energy came out at 6.23 eV at a charge of 0. Counted from the valence-band top, the runs put the level (0/−1) at 0.30 eV.", "With the Fermi level at the valence-band top, the formation energy is 6.79 eV at a charge of +1. By these runs that charge is never stable, and in a larger cell the defect may not keep it.", "The energy at a charge of 0 and the levels beside it aren't settled, since they turn on whether one of its orbitals shifts with a band edge from r²SCAN to HSE06. At a charge of −4, where it isn't stable, the last carriers may be the band's own, which only so small a cell holds near the defect. The size correction reaches 2.1 eV, so the energy at a charge of −4 is less sure. An electron that might trap itself beside it wasn't sought. Only the nearest neighbours are listed, so longer bonds may be left out."], "on_the_method": {"known_error": "This sort of defect wasn't checked systematically, but donors' levels deeper than 0.1 eV were 0.4 eV from measured ones on average, and anion vacancies' 0.6 eV; formation energies were 0.5 eV off for Schottky and Frenkel pairs, nearly all in halides, and a like calculation of neutral oxygen vacancies was 0.8 eV off."}}, "run_times": {"this_property": ["Our DFT code, r²SCAN single point (11 atoms, 36 k-points): 18 s on 4 vCPUs (Intel Xeon).", "Our DFT code, HSE06 single point with band energies (11 atoms, 75 k-points, bands at 5 k-points): 4.5 min on 16 vCPUs (Intel Xeon).", "Our DFT code, r²SCAN single point with band energies (11 atoms, 75 k-points, bands at 4 k-points): 11 s on 4 vCPUs (Intel Xeon).", "Our DFT code, r²SCAN DFPT Γ-point phonons, permittivity and Born charges with their ground state (11 atoms, 75 k-points, further k-points of its own for the field's response): 86 s on 16 vCPUs (AMD EPYC).", "pydefect, finite-size charge corrections, 36 runs: 1 to 3 s each on 4 vCPUs (AMD EPYC), summing to 89 s.", "Its runs, timed or not, include those on the perfect crystal, and any on an element, but not those behind its hull of competing phases."]}}